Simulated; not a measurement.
{"formula": "Hf2Pd3Au3", "space_group": "R32", "property": "electric field gradients and quadrupole couplings", "method": {"name": "r²SCAN", "program": "our DFT code", "known_error": "These runs use's own PAW data, which differ from the ground state's."}, "notes": ["The gradients are for atoms at rest. Vzz is the tensor's principal value of largest size. A coupling is the size of eQVzz/h, for the isotope's tabulated quadrupole moment Q (Stone, IAEA, INDC(NDS)-0833, 2021).", "Spin–orbit coupling is left out, which can move the gradients at and beside Hf and Au. In our tests it moved some heavy elements' by next to nothing, and Bi's in Bi₂Se₃ by over half."], "caution": "Some of these results are doubtful; see the notes after them.", "values": {"sites": {"Hf": {"Vzz_1e21_V_per_m2": 0.85, "asymmetry": 0.0, "isotope": "177Hf", "quadrupole_coupling_size_MHz": 69.1, "highest_NQR_line_MHz": 14.8}, "Pd": {"Vzz_1e21_V_per_m2": -7.33, "asymmetry": 0.05, "isotope": "105Pd", "quadrupole_coupling_size_MHz": 117, "highest_NQR_line_MHz": 35.1}, "Au": {"Vzz_1e21_V_per_m2": -23.0, "asymmetry": 0.02, "Vzz_axis": "towards a neighbouring Pd", "isotope": "197Au", "quadrupole_coupling_size_MHz": 304, "highest_NQR_line_MHz": 152}}}, "structure": {"cell": {"a": 7.319, "c": 8.9}, "sites": [["Hf", "6c", 0, 0, 0.2467], ["Pd", "9d", 0.2504, 0, 0], ["Au", "9e", 0.7473, 0, 0.5]], "relaxed_in": "r²SCAN", "starting_structure": "a calculated one from the Alexandria database"}, "ground_state": {"method": "r²SCAN", "program": "our DFT code", "energy_above_hull_meV_per_atom": 50, "magnetic_order": "none"}, "notes_on_the_results": {"notes": ["Among the atoms of Au, Vzz lies along 3 different directions.", "By Löwdin's projections in our DFT code, Au's d orbitals hold 9.58 electrons, and dxy + dx²−y² − (dxz + dyz)/2 − dz² is +0.02, with z along the axis of Vzz. These counts move charge from anions to cations, so they compare only between sites with like neighbours, and to about 0.03 electron. A positive imbalance makes Vzz more positive, but uneven p orbitals, which aren't counted, often outweigh it.", "The gradient at Pd is what is left of large parts that cancel. In our repeats of gradients over 0.3 × 10²¹ V/m² that passed our other checks, our DFT code's and VASP's sizes differed by over a quarter at 3 of 36 sites of Pd.", "The gradient at Au is less sure than the known error says. Those of linear gold(I) were 11 to 38% too small, and those of square-planar gold(III) up to 1.9 mm/s off, most of all where the measured one is near zero.", "At Hf and Pd, a coarser mesh of k-points may change the gradient by up to a quarter, or by 0.04 × 10²¹ V/m² where it is small."]}, "run_times": {"this_property": ["Our DFT code, r²SCAN single point with electric field gradients (8 atoms, 2,916 k-points): 4.2 min on 4 vCPUs (Intel Xeon).", "Our DFT code, r²SCAN single point with electric field gradients on a coarser k-mesh as a check (8 atoms, 1,372 k-points): 62 s on 4 vCPUs (Intel Xeon).", "Our DFT code, r²SCAN single point (8 atoms, 686 k-points): 79 s on 4 vCPUs (Intel Xeon).", "Together these used 26 vCPU-minutes."]}}